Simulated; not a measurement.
{"formula": "SiO2", "space_group": "Cmcm", "property": "orbital make-up of the electronic states", "method": {"name": "r²SCAN, with Löwdin's projections of the states", "program": "our DFT code", "known_error": "In our tests on 61 crystals, our DFT code and VASP agreed within 0.05 eV on a centre and 1 point on a share nine times in ten, but another choice of orbitals often changes a share by 10 to 60% of itself, and typically moves a centre by 0.1 eV, or by 0.3 for an early metal's d and 0.7 for a metal's p."}, "notes": ["Our DFT code projects the states on free atoms' orbitals, made orthogonal by Löwdin's method, and our own script averages over energy, so counts and shares are approximate.", "A shell's centre is the mean energy of the middle 80% of its filled states, over all its element's atoms, and its marks are the means around their 10% and 90% points. Its count includes its share of the bonds, so a formally empty shell has one too.", "What a shell has below the lowest energy that is counted, as in the 2s bands of N, O and F, is left out, so its count can be short.", "Energies are from the valence-band top, and states are counted down to −12 eV. A shell may have gaps between its marks, so its centre is a mean and needn't be a level. Weight in a distant band can pull a mark far out, and the centre too.", "The shares of the highest filled and the lowest empty state are means over any states that are degenerate with them. Those within 0.3 eV can differ, since a flatter band nearby can outweigh that state.", "The remaining notes are on the crystal's structure and ground state.", "The gap in r²SCAN is typically 20 to 30% too narrow, by our tests."], "caution": "Some of these results are doubtful; see the notes after them.", "values": {"filled_shells": {"Si 3p": {"electrons_per_atom": 0.9, "centre_eV": -4.71, "lower_mark_eV": -7.0, "upper_mark_eV": -1.9}, "O 2p": {"electrons_per_atom": 5.2, "centre_eV": -2.82, "lower_mark_eV": -7.0, "upper_mark_eV": -0.5}}, "shares_within_0.3_eV_of_the_valence_band_top_percent": {"O 2p": 98, "Si 3p": 1, "the rest": 1}, "shares_within_0.3_eV_of_the_conduction_band_bottom_percent": {"Si 3p": 7, "O 2p": 3, "the rest": 91}, "shares_of_the_highest_filled_state_percent": {"O 2p": 99, "the rest": 1}, "shares_of_the_lowest_empty_state_percent": {"O 2p": 2, "Si 3p": 1, "the rest": 98}}, "structure": {"cell": {"a": 7.507, "b": 18.889, "c": 14.011}, "sites": [["Si", "4c", 0, 0.1402, 0.25], ["Si", "8f", 0, 0.0796, 0.0401], ["Si", "8g", 0.2062, 0.7632, 0.25], ["Si", "16h", 0.2057, 0.3238, 0.05], ["O", "4a", 0, 0, 0], ["O", "4c", 0, 0.7385, 0.25], ["O", "8d", 0.25, 0.25, 0], ["O", "8f", 0, 0.0896, 0.1558], ["O", "8f", 0, 0.3445, 0.0365], ["O", "8g", 0.1737, 0.1917, 0.25], ["O", "16h", 0.1778, 0.1153, 0.5018], ["O", "16h", 0.2475, 0.1858, 0.6609]], "relaxed_in": "r²SCAN", "starting_structure": "a calculated one from the Materials Project"}, "ground_state": {"method": "r²SCAN", "program": "our DFT code", "energy_above_hull_meV_per_atom": 36, "magnetic_order": "none"}, "notes_on_the_results": {"notes": ["The rest of the states lies in shells that aren't named, such as most elements' outer s, or in no orbital, as between the atoms. At the conduction-band bottom it is so large that the named shells are a poor description.", "The remaining notes are on the crystal's structure and ground state.", "The crystal lies 36 meV per atom above another structure of this formula, a measured one (COD 9005017) in space group P3_221."]}, "run_times": {"this_property": ["Our DFT code, r²SCAN single point with density of states (54 atoms, 48 k-points, 256-point k-mesh for the density of states): 2.4 min on 16 vCPUs (AMD EPYC)."]}}